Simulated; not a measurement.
{"formula": "Er3Co2Ge4", "space_group": "C2/m", "property": "orbital make-up of the electronic states", "method": {"name": "r²SCAN, with Löwdin's projections of the states", "program": "our DFT code", "known_error": "In our tests on 61 crystals, our DFT code and VASP agreed within 0.05 eV on a centre and 1 point on a share nine times in ten, but another choice of orbitals often changes a share by 10 to 60% of itself, and typically moves a centre by 0.1 eV, or by 0.3 for an early metal's d and 0.7 for a metal's p."}, "notes": ["Our DFT code projects the states on free atoms' orbitals, made orthogonal by Löwdin's method, and our own script averages over energy, so counts and shares are approximate.", "A shell's centre is the mean energy of the middle 80% of its filled states, over all its element's atoms, and its marks are the means around their 10% and 90% points. Its count includes its share of the bonds, so a formally empty shell has one too.", "Energies are from the Fermi level, and states are counted down to −12 eV, or −17 for Er 5d, Ge 4s and Ge 4p. A shell may have gaps between its marks, so its centre is a mean and needn't be a level. Weight in a distant band can pull a mark far out, and the centre too.", "Densities of states are of both spins, and are converged to about 5%, except beside narrow peaks and in dips. Those at the Fermi level are averaged over about 0.1 eV, so beside a steep edge they take in its tail.", "The rest of the states lies in shells that aren't named, such as most elements' outer s, or in no orbital, as between the atoms. Most metals' empty p shells aren't projected on, so their neighbours' counts and shares take in part of that weight.", "The d shell of Er is wide enough to take in part of the neighbours' states, so its weight in the filled states and at the Fermi level can be too high.", "The remaining notes are on the crystal's structure and ground state.", "Er is calculated as trivalent, with its 4f electrons held in the core, so their moment and levels are left out. Its PAW file is pslibrary's, regenerated with an added f projector that was set by agreement with VASP.", "r²SCAN puts the magnetic metals Cr, Fe and Co too low in energy beside many of their compounds, so one that has been made can seem unstable, most of all where that element is among its competing phases.", "r²SCAN can give a metal moments that are too large, or that the real one lacks, and can choose the wrong order."], "structure": {"cell": {"a": 10.48, "b": 4.131, "c": 7.957, "beta": 107.99}, "sites": [["Er", "2a", 0, 0, 0], ["Er", "4i", 0.3738, 0, 0.3088], ["Co", "4i", 0.3117, 0, 0.633], ["Ge", "4i", 0.0947, 0, 0.4], ["Ge", "4i", 0.291, 0, 0.9214]], "relaxed_in": "r²SCAN", "starting_structure": "a calculated one from the Materials Project"}, "values": {"filled_shells": {"Er 5d": {"electrons_per_atom": 2.2, "centre_eV": -2.8, "lower_mark_eV": -8.5, "upper_mark_eV": -0.4}, "Co 3d": {"electrons_per_atom": 7.9, "centre_eV": -2.08, "lower_mark_eV": -3.6, "upper_mark_eV": -0.7}, "Ge 4s": {"electrons_per_atom": 1.3, "centre_eV": -9.06, "lower_mark_eV": -10.8, "upper_mark_eV": -5.0}, "Ge 4p": {"electrons_per_atom": 3.0, "centre_eV": -3.17, "lower_mark_eV": -6.0, "upper_mark_eV": -1.1}}, "states_at_the_fermi_level_per_eV_per_atom": 0.46, "mean_states_per_eV_per_atom_in_ranges_from_the_fermi_level": {"−1.5 to 0 eV": 0.71, "−0.3 to 0 eV": 0.52, "0 to 0.3 eV": 0.43, "0 to 1.5 eV": 0.47}, "shares_at_the_fermi_level_percent": {"Er 5d": 38, "Co 3d": 36, "Ge 4p": 19, "Ge 4s": 2, "the rest": 5}, "states_at_the_fermi_level_per_eV_per_atom_of_its_element": {"Er 5d": 0.53, "Co 3d": 0.76, "Ge 4s": 0.02, "Ge 4p": 0.19}}, "ground_state": {"method": "r²SCAN", "program": "our DFT code", "energy_above_hull_meV_per_atom": 5, "magnetic_order_without_4f_moments": "antiferromagnetic"}, "notes_on_the_results": {"notes": ["Within 1.5 eV of the Fermi level the density of states, per eV and atom and averaged over about 0.1 eV, is highest (1.10) at the lower end of that range. Within 1.5 eV of the Fermi level it is lowest (0.43) at +0.35 eV."]}, "run_times": {"this_property": ["Our DFT code, r²SCAN single point with density of states (18 atoms, 175 k-points, 1,053-point k-mesh for the density of states, spin-polarised): 6.8 min on 16 vCPUs (AMD EPYC)."]}}